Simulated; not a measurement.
{"formula": "Ga2Al4O9", "space_group": "P-3c1", "property": "Seebeck coefficient against doping and temperature", "of": {"carriers": "electrons"}, "method": {"name": "Boltzmann equation at a constant relaxation time, on HSE06's bands with spin–orbit coupling, as our own script fitted them to its levels and r²SCAN's", "program": "The DFT code and BoltzTraP2 26.3.1", "known_error": "In our only tests with gaps over 1 eV in r²SCAN, on three oxides and TiCoSb, whose gaps reach 2.2 eV, it fell short of all 14 measured coefficients, typically by a third. Our checks add no k-points between the lines that a note describes, so a value can occasionally be off by several times what they show, above all where many bands cross near an edge, as in a supercell."}, "notes": ["Each mass is that of one parabolic band with as many electrons and the same conductivity or Seebeck coefficient.", "The values without an axis are for grains of all orientations side by side.", "While one sign of carrier conducts, the coefficient depends on how the relaxation time changes with energy, and not on its length. The second set of values has scattering in proportion to the density of states, which in doped crystals missed measurements by more, nearly always falling short, and sometimes had the wrong sign.", "The highest power factor is sought among the dopings of 10¹⁷ to 10²¹ per cm³ that give the coefficient the carriers' own sign, and leave the Fermi level within 0.5 eV of the gap.", "Doping only moves the Fermi level in the static crystal's bands, which is crude at 10²¹ per cm³. Phonon drag and polarons are left out, and whether the crystal can be so doped or so heated isn't calculated.", "The remaining notes are on the crystal's structure and ground state.", "The gap in r²SCAN is typically 20 to 30% too narrow, by our tests."], "structure": {"cell": {"a": 4.835, "c": 13.152}, "sites": [["Ga", "4c", 0, 0, 0.1448], ["Al", "4d", "1/3", "2/3", 0.018], ["Al", "4d", "1/3", "2/3", 0.3142], ["O", "6f", 0.3159, 0, 0.25], ["O", "12g", 0.0275, 0.3713, 0.918]], "relaxed_in": "r²SCAN", "starting_structure": "a calculated one from the Alexandria database"}, "values": {"net_doping_per_cm3": [1e+18, 1e+19, 1e+20, 1e+21], "seebeck_coefficient_microvolt_per_K": {"300 K": [-364, -178, -51, null], "600 K": [-455, -261, -98, null], "900 K": [-509, -313, -136, null]}, "seebeck_coefficient_with_scattering_by_density_of_states_microvolt_per_K": {"300 K": [-319, -139, -30, null], "600 K": [-408, -216, -64, null], "900 K": [-459, -264, -95, null]}, "seebeck_coefficient_by_axis_microvolt_per_K": {"a": {"300 K": [-365, -179, -52, null], "600 K": [-455, -261, -98, null], "900 K": [-508, -312, -135, null]}, "c": {"300 K": [-364, -178, -49, null], "600 K": [-455, -261, null, null], "900 K": [-509, -313, -138, null]}}, "conductivity_over_relaxation_time_1e18_per_ohm_m_s": {"300 K": [0.076, 0.75, 7.1, null], "600 K": [0.074, 0.73, 7.0, null], "900 K": [0.072, 0.71, 6.9, null]}, "conductivity_over_relaxation_time_by_axis_1e18_per_ohm_m_s": {"a": {"300 K": [0.076, 0.76, 7.2, null], "600 K": [0.075, 0.74, 7.1, null], "900 K": [0.073, 0.72, 7.0, null]}, "c": {"300 K": [0.074, 0.73, 6.9, null], "600 K": [0.071, 0.71, 6.8, null], "900 K": [0.07, 0.7, 6.7, null]}}, "fermi_level_above_the_conduction_band_bottom_eV": {"300 K": [-0.04, 0.03, 0.2, null], "600 K": [-0.14, -0.01, 0.19, null], "900 K": [-0.26, -0.08, 0.17, null]}, "conductivity_mass_in_electron_masses": {"300 K": [0.37, 0.38, 0.4, null], "600 K": [0.38, 0.38, 0.4, null], "900 K": [0.39, 0.39, 0.41, null]}, "seebeck_mass_in_electron_masses": {"300 K": [0.37, 0.37, 0.37, null], "600 K": [0.37, 0.37, 0.38, null], "900 K": [0.37, 0.38, 0.38, null]}, "highest_power_factor_over_relaxation_time_1e10_W_per_m_K2_s": {"300 K": 2.5, "600 K": 7.0, "900 K": 13}, "doping_at_that_power_factor_per_cm3": {"300 K": 2e+19, "600 K": 6e+19, "900 K": 1e+20}, "seebeck_coefficient_at_that_power_factor_microvolt_per_K": {"300 K": -128, "600 K": -132, "900 K": -131}, "gap_of_these_bands_eV": 6.62}, "ground_state": {"method": "r²SCAN", "program": "dft", "energy_above_hull_meV_per_atom": 14, "magnetic_order": "none"}, "notes_on_the_results": {"notes": ["The bands are r²SCAN's, corrected by a fit to HSE06's own levels at 37 k-points. Near the edges the fit misses a point that is left out of it by about 3 meV, on average.", "The bands have a gap of 6.62 eV, against a gap of 5.57 eV in r²SCAN with spin–orbit coupling.", "The sums count the calculated bands' states within 1.2 eV of the band edges, with BoltzTraP2's limit on the Fermi function's argument (fd._FD_XMAX) set to 60. For the second set, our script finds the mean squared velocity at each energy in bins of 0.005 meV, on up to eight randomly shifted k-meshes.", "BoltzTraP2 interpolated the bands from 198 k-points that symmetry leaves distinct, and misses further points near the edges by about 1 meV. The crystal's lattice planes lie up to 13.2 Å apart, so each k-point near a band edge was put on a line of 12 across the zone, at right angles to those planes. As a check, the sums were repeated with lines of half as many, and with a Fourier series that is smoother from one line to the next, each time with other random shifts. That changes the given tables of Seebeck coefficients and conductivities by 5% or less, with a coefficient's size taken as at least 86 μV/K and at most 500. Any that it changes by over 5%, or doesn't give, is null, as is an axis's coefficient wherever its conductivity is. So is any mass or power factor that rests on one, or itself changes by over 10%, or whose best doping isn't settled.", "A Seebeck coefficient is also null where the Fermi level would lie over 0.5 eV beyond the gap, which wasn't calculated."]}, "run_times": {"this_property": ["r²SCAN+SOC single point with band energies, 6 runs (30 atoms, 50 k-points): from 19 s (bands at 7 k-points) to 88 s (bands at 67 k-points) on 16 vCPUs, summing to 3.8 min.", "Gaussian-process model of a hybrid's correction to the bands, 3 runs: 1 s each on 4 vCPUs (AMD EPYC), summing to 3 s.", "HSE06+SOC single point with band energies, 5 runs (30 atoms, 36 k-points, bands at 6 k-points, light settings): 2.2 to 3.3 min each on 32 vCPUs (AMD EPYC), summing to 13 min.", "BoltzTraP2, band interpolation and Boltzmann transport, 3 runs (30 atoms, 20 bands): from 41 s to 44 s (both of those: 198 irreducible k-points) on 4 vCPUs (Intel Xeon), summing to 2.1 min.", "Together these used 7.9 vCPU-hours."]}}